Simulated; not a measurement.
{"formula": "Ta3SbS8", "space_group": "P6_3mc", "property": "Bader charges", "method": {"name": "r²SCAN, with Bader's analysis of the density", "program": "our DFT code", "known_error": "In our tests on over 100 crystals, our DFT code's and VASP's mean charges of an element differed by 0.01 e in the median, and by about 0.3 e at most, in perchlorates, where our DFT code's match a calculation with all the electrons."}, "notes": ["Sites are numbered by element in the order of the structure's list, and are given only where an element's atoms differ by 0.05 e or more.", "A Bader charge is not an oxidation state: in a salt it's usually smaller, and in an alloy it also counts how the atoms share the space.", "Our own script averages the atoms' charges, and gives any maximum of the density on a bond between two like atoms of a non-metal or metalloid to those atoms.", "Electrons between the atoms, as in an electride, count as an atom's unless the density has a maximum there.", "The values leave out spin–orbit coupling."], "values": {"mean_charges_e": {"Ta": 2.08, "Sb": 1.38, "S": -0.95}, "charges_of_unlike_sites_e": {"S1": -0.99, "S2": -1.01, "S3": -0.94, "S4": -0.93}, "mean_basin_volumes_Å3": {"Ta": 12.3, "Sb": 20.0, "S": 26.6}}, "structure": {"cell": {"a": 6.967, "c": 12.857}, "sites": [["Ta", "6c", 0.1634, 0.8366, 0], ["Sb", "2b", "1/3", "2/3", 0.2394], ["S", "2a", 0, 0, 0.1173], ["S", "2b", "1/3", "2/3", 0.8902], ["S", "6c", 0.1629, 0.8371, 0.3942], ["S", "6c", 0.4996, 0.5004, 0.1165]], "relaxed_in": "r²SCAN", "starting_structure": "a calculated one from the Alexandria database"}, "ground_state": {"method": "r²SCAN", "program": "our DFT code", "energy_above_hull_meV_per_atom": 47, "magnetic_order": "none"}, "run_times": {"this_property": ["Our DFT code, r²SCAN single point with Bader charges (24 atoms, 196 k-points): 13 s on 16 vCPUs (AMD EPYC)."]}}